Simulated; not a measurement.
{"formula": "Ba4Mg(CN2)4F2", "space_group": "P2_1/c", "property": "barrier to an ion's migration", "of": {"ion": "F", "charge": -1, "mechanism": "vacancy", "path": "the easiest"}, "method": {"name": "r²SCAN in a supercell, on paths from nudged elastic bands in the learned potential PET-MAD", "program": "The DFT code, with UPET 0.3.1 and ASE 3.30 for the paths", "known_error": "For halide vacancies in seven simple salts in our tests, plain r²SCAN missed measured barriers by about 0.15 eV on average, and made the fluorides' too low; the highest of those barriers is about 1.0 eV."}, "notes": ["The barrier is the least energy, above the lowest form of one isolated vacancy, at which the hops that were found join into an endless path. The energy to make the vacancy, its binding to other defects, and zero-point motion are left out.", "The supercell has 76 atoms and repeats every 9.7 Å, with the crystal's lattice held. The vacancy is made by removing F⁻, against a uniform background charge, so no polaron goes with it.", "The potential's own figures and the size corrections come from structures that the learned potential PET-MAD relaxed and DFT didn't. The potential was trained on r²SCAN, and has no notion of charge.", "Each energy has its own size correction, for the strain between the defect and its periodic copies, which the potential finds in a cell of 304 atoms.", "The search follows a limited number of forms and hops, and can miss a lower path.", "Fixed settings of the search for hops, unless a run says otherwise: BFGS relaxes the defect's forms to 0.015 eV/Å or for 150 steps, whichever comes first. Each hop is first relaxed halfway along, in up to 5 of the roomiest ways past the atoms in between. Only hops that may bear on a barrier, and a few more, get a band, by one of those ways. Another way gets one only if its middle lies below that band's top, so a lower way can be missed. A band starts with 5 to 9 images between its ends, and has springs of 1 eV/Å² and the improved tangent. FIRE moves it to 0.3 eV/Å or for 25 steps, and then, with its top image climbing and looser limits for the others, to 0.04 eV/Å or for 80 steps. A band that passes a resting place is split there. A top image that hasn't settled is then moved on its own, by BFGS. A hop is given up if its ends relax to other places, if over 0.12 eV/Å is left on its top image, or if an atom jumps over 2.2 Å between images. In a larger cell BFGS relaxes each form and saddle to 0.01 eV/Å or for 110 steps, with a saddle kept from moving along its unstable mode, or along its band if none is found. It counts as lost there if its fastest atom's distance to one of its 4 nearest neighbours changes by over 0.3 Å. Any band still running 120 minutes into the search is stopped, and so is any relaxation at 180 minutes.", "Fixed settings of the denser bands in PET-MAD: up to 12 hops that still have no saddle, and may decide the easiest path or the barrier that was asked for, get such bands from two starts, and keep the lower. Those have 7 to 35 images between their ends, whatever number the run has set, and springs of 5 eV/Å². FIRE moves them whole for up to 250 steps, and only then do their top images climb, by BFGS. They are given up 220 minutes into the search, and in this potential the search's other two limits on time are 180 minutes longer than usual.", "Fixed settings of DFT's correction of a hop: it takes up to 10 quasi-Newton steps, which start from the potential's force constants and move no atom over 0.2 Å. They end once the next is predicted to change the energy by under 0.02 eV, or 0.06 after the last that is allowed, and that change is added. A saddle whose first forces reach 0.15 eV/Å (rms) is also tested by a step off it, if any step is left.", "The remaining notes are on the crystal's structure and ground state.", "The gap in r²SCAN is typically 20 to 30% too narrow, by our tests."], "values": {"barrier_eV": 1.95, "path_crosses_the_crystal": "in the bc plane", "hops_calculated_in_DFT": [{"between": "two F sites", "length_Å": 4.69, "direction": "along ⟨012⟩", "saddle_above_the_lowest_form_eV": 1.95}, {"between": "two F sites", "length_Å": 5.92, "direction": "along ⟨122⟩", "saddle_above_the_lowest_form_eV": 1.95}], "neighbours_of_the_moving_ion": {"at_the_limiting_saddle": "2 Ba at 2.45 to 2.56 Å and 2 C at 2.62 to 2.74 Å", "nearest_other_atom_there": "N at 2.91 Å", "nearest_Ba_there_had_they_not_moved": "2.26 to 2.39 Å", "nearest_Ba_when_it_is_on_its_lattice_site": "4 at 2.57 to 2.73 Å"}, "size_correction_in_the_barrier_eV": -0.09, "by_the_learned_potential_alone": {"barrier_eV": 1.71, "energies_along_the_limiting_hop_without_size_correction_eV": [0.01, 0.45, 1.26, 1.46, 1.52, 1.57, 1.8, 1.37, 0.94, 0.42, 0.01], "limiting_hop_bows_by_Å": 1.5}}, "structure": {"cell": {"a": 8.393, "b": 8.571, "c": 8.431, "beta": 109.19}, "sites": [["Ba", "4e", 0.2571, 0.1731, 0.7578], ["Ba", "4e", 0.2884, 0.6673, 0.9124], ["Mg", "2a", 0, 0, 0], ["C", "4e", 0.0068, 0.6439, 0.1446], ["C", "4e", 0.4242, 0.0552, 0.1597], ["N", "4e", 0.0014, 0.0427, 0.2555], ["N", "4e", 0.0136, 0.7481, 0.0473], ["N", "4e", 0.2821, 0.0024, 0.0897], ["N", "4e", 0.4362, 0.6122, 0.2674], ["F", "4e", 0.3707, 0.1298, 0.4981]], "relaxed_in": "r²SCAN", "starting_structure": "a calculated one from the Materials Project"}, "ground_state": {"method": "r²SCAN", "program": "dft", "energy_above_hull_meV_per_atom": 0, "magnetic_order": "none"}, "notes_on_the_results": {"notes": ["For the vacancy, DFT's energy is that of a structure which the potential relaxed and DFT didn't, since DFT's forces on it were already small. The path that was followed crosses the crystal along c. With other hops, which only the potential followed here and puts no higher than the limiting one, a path crosses the crystal in the bc plane.", "On the potential's vacancy and saddle, r²SCAN found forces of 0.08 eV/Å (rms). Relaxing the saddle in r²SCAN moved atoms by up to 0.06 Å. That took 1 step for the saddle.", "Of 5 candidate hops, the potential has a finished band for each. With no correction for the cell's size, it has the limiting hop's top at 1.80 eV. The lowest hops that this calculation left to the potential are one of 3.10 Å along ⟨110⟩, with its top at 0.73 eV; one of 6.70 Å, at 2.46 eV; one of 6.62 Å, at 3.10 eV.", "Joining hops into one network in all three directions takes 3.27 eV without a size correction, by a calculation that rests partly on structures which only the potential relaxed. The search tries no hop longer than 7.2 Å, and the 3.27 eV hop is nearly that long, so it may have missed a lower path.", "In the supercell the potential has 1.80 eV for the saddle that limits its own easiest path, and on the same structures, with no atom moved, a second potential, PET-OMat, has 2.05 eV."]}, "run_times": {"this_property": ["The learned potential PET-MAD, relaxations and nudged elastic bands for a vacancy's hops, then single points of the smaller cell in PET-OMat (75 atoms, at least 5 paths, minima and saddles relaxed again with 303 atoms): 1.7 h on 16 vCPUs (AMD EPYC).", "The learned potential PET-MAD, finite-difference Hessian to precondition DFT's steps, 3 runs (75 atoms): 51 to 65 s each on 4 vCPUs (Intel Xeon), summing to 2.8 min.", "r²SCAN single point, 6 runs (75 atoms, 1 k-point, charged cell): 16 to 23 s each on 4 vCPUs (AMD EPYC), summing to 2.0 min.", "Together these used 27 vCPU-hours."]}}